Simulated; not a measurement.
{"material": "monolayer BiOBr on ZrN(100)", "family": "contacts to monolayer semiconductors", "design": {"channel": "BiOBr", "contact": "ZrN", "face": null}, "system": "monolayer BiOBr on ZrN(100)", "channel": "BiOBr", "contact": "ZrN", "contact_structure": "rock salt", "contact_face": "(100)", "method": "One unstrained sheet on a slab of the contact, relaxed in r²SCAN+rVV10 by our DFT code, with 0.1 eV of Gaussian smearing, from a structure that the learned potential PET-MAD had chosen and relaxed. The Fermi level and the electrostatic potential are from r²SCAN+rVV10 single points in our DFT code. The work of separation is from r²SCAN+rVV10 single points on the whole and its two parts, in our DFT code. The free sheet's HSE06 band edges, from our DFT code, with spin–orbit shifts from HSE06 runs with and without the coupling in our DFT code, are placed by the electrostatic potential at the sheet's innermost atoms. The values are the cells' weighted mean. The check against measurements used spin–orbit shifts from r²SCAN+rVV10 in VASP, and wasn't repeated with the shifts that are used here.", "check_against_measurements": {"summary": "Against published spectra of 18 monolayers on clean conductors (such as those of Bruix et al.), hole barriers were 0.20 eV off (root mean square, and 0.64 at worst), and the change from one channel to another 0.13 eV off, while three monolayer transistors' electron barriers (Xing et al. and Liu et al.) were 0.16 to 0.63 eV under the calculated ones. The change from one contact to another is much less sure: in those spectra it was 0.23 eV off, no better than predicting no change (0.20), and in devices, mostly of thicker flakes that were calculated as one sheet, it was 0.34 eV off against 0.42, a gain that rests on one laboratory's series, with only 5 of 14 large calculated changes measured at half their size or more. One more measured contact gave no result, as its relaxation didn't settle. A later comparison, with one spectrum each of MoSSe, WSSe, PtTe₂, phosphorene, arsenene and PbI₂ (such as that of Sakano et al.), was worse: their hole barriers were 0.38 eV off (0.73 for phosphorene), and a change of channel 0.41 eV, against 0.73 for predicting none. Beyond those, only the dichalcogenides of Mo and W, PtSe₂, InSe and GaSe were compared. The other properties, the metallic compounds and most of the other contacts weren't.", "properties": {"electron barrier": {"bar": "missed, with an error of 0.23 eV in a change of contact in spectra, against 0.20 for predicting no change, though it met the bar in devices and, over all the spectra, for a change of channel", "least_change_taken_as_resolved": "0.45 eV"}, "hole barrier": {"bar": "missed, with an error of 0.23 eV in a change of contact in spectra, against 0.20 for predicting no change, though it met the bar in devices and, over all the spectra, for a change of channel", "least_change_taken_as_resolved": "0.45 eV"}}, "failed": {"a barrier's change between two contacts, against spectra": "an error in a change of 0.23 eV, against a bar of 0.40 and 0.20 for predicting no change, though it beat that against devices"}}, "limits": "This is an ideal, clean and static contact to an undoped sheet, unlike a metal that is evaporated straight onto one. The free sheet's edges are moved rigidly, which leaves out the contact's screening of the gap and the mixing of their states. Barriers read from transistors can be far lower. Only pure Fe, Co and Ni have spin, and no charge density wave is looked for, though a contact's free top layer can relax into one. The sheet can shift one thin slab's work function by up to about 0.3 eV.", "caution": "Some of these results are doubtful; see the notes after them.", "definitions": "The electron barrier is the sheet's conduction edge less the Fermi level, and the hole barrier the Fermi level less its valence edge. The spacing is between the two facing planes of atoms. The work of separation parts the two without letting either relax.", "free_sheet": {"structure": "matlockite type", "lattice_A": [3.898, 3.898], "ionisation_energy_eV": 7.879, "electron_affinity_eV": 4.886}, "values": {"electron_barrier_eV": -0.954, "hole_barrier_eV": 3.947, "work_function_of_slab_underside_eV": 2.182, "vacuum_level_change_on_adding_sheet_eV": 1.821, "rigid_work_of_separation_J_per_m2": 0.889, "spacing_between_outer_planes_A": 2.937}, "cells": [{"contact_thickness": "4 planes", "contact_strains": [0.0023, 0.0023], "area_A2": 136.78, "weight": 0.5, "values": {"electron_barrier_eV": -0.969, "hole_barrier_eV": 3.962, "work_function_of_slab_underside_eV": 2.145, "vacuum_level_change_on_adding_sheet_eV": 1.844, "rigid_work_of_separation_J_per_m2": 0.924, "spacing_between_outer_planes_A": 2.922}, "largest_force_eV_per_A": 0.031, "structure_from_learned_potential": {"cell_A": [[11.695, 0.0, 0.0], [0.0, 11.695, 0.0], [0.0, 0.0, 29.782]], "symbols": ["Bi", "Br", "Bi", "O", "O", "Br", "Bi", "Br", "Bi", "O", "O", "Br", "Bi", "Br", "Bi", "O", "O", "Br", "Bi", "Br", "Bi", "O", "O", "Br", "Bi", "Br", "Bi", "O", "O", "Br", "Bi", "Br", "Bi", "O", "O", "Br", "Bi", "Br", "Bi", "O", "O", "Br", "Bi", "Br", "Bi", "O", "O", "Br", "Bi", "Br", "Bi", "O", "O", "Br", "Zr", "Zr", "Zr", "Zr", "Zr", "Zr", "Zr", "Zr", "Zr", "Zr", "Zr", "Zr", "Zr", "N", "N", "N", "N", "N", "N", "N", "N", "N", "N", "N", "N", "N", "Zr", "Zr", "Zr", "Zr", "Zr", "Zr", "Zr", "Zr", "Zr", "Zr", "Zr", "Zr", "Zr", "N", "N", "N", "N", "N", "N", "N", "N", "N", "N", "N", "N", "N", "Zr", "Zr", "Zr", "Zr", "Zr", "Zr", "Zr", "Zr", "Zr", "Zr", "Zr", "Zr", "Zr", "N", "N", "N", "N", "N", "N", "N", "N", "N", "N", "N", "N", "N", "Zr", "Zr", "Zr", "Zr", "Zr", "Zr", "Zr", "Zr", "Zr", "Zr", "Zr", "Zr", "Zr", "N", "N", "N", "N", "N", "N", "N", "N", "N", "N", "N", "N", "N"], "positions_A": [[7.817, 7.76, 21.189], [9.787, 9.708, 22.756], [9.756, 9.699, 18.68], [7.837, 9.702, 19.894], [9.772, 7.758, 19.888], [7.935, 7.51, 16.942], [7.811, 11.656, 21.179], [9.755, 13.576, 22.763], [9.741, 13.614, 18.688], [7.802, 13.597, 19.898], [9.754, 11.647, 19.856], [7.75, 11.485, 16.88], [7.803, 15.553, 21.197], [9.779, 17.504, 22.775], [9.758, 17.498, 18.71], [7.819, 17.49, 19.927], [9.747, 15.53, 19.903], [7.57, 15.436, 16.961], [11.71, 7.77, 21.178], [13.638, 9.732, 22.758], [13.671, 9.712, 18.684], [11.719, 9.713, 19.852], [13.67, 7.793, 19.898], [11.894, 7.714, 16.88], [11.704, 11.661, 21.149], [13.618, 13.603, 22.765], [13.657, 13.628, 18.693], [11.691, 13.614, 19.864], [13.657, 11.673, 19.862], [11.702, 11.666, 16.889], [11.699, 15.557, 21.186], [13.65, 17.535, 22.777], [13.658, 17.516, 18.716], [11.709, 17.508, 19.917], [13.643, 15.565, 19.907], [11.538, 15.614, 16.887], [15.609, 7.774, 21.194], [17.573, 9.714, 22.776], [17.561, 9.712, 18.709], [15.61, 9.727, 19.897], [17.573, 7.77, 19.925], [15.855, 7.874, 16.95], [15.598, 11.666, 21.184], [17.543, 13.598, 22.774], [17.54, 13.614, 18.716], [15.574, 13.621, 19.912], [17.551, 11.66, 19.918], [15.651, 11.836, 16.89], [15.595, 15.567, 21.203], [17.571, 17.51, 22.782], [17.553, 17.507, 18.718], [15.6, 17.526, 19.935], [17.536, 15.551, 19.935], [15.495, 15.782, 16.98], [0.883, 7.207, 13.905], [2.701, 9.894, 13.85], [0.001, -0.003, 13.919], [1.8, 2.698, 13.851], [3.602, 5.368, 13.889], [5.37, 8.091, 13.892], [7.211, 10.81, 13.905], [4.487, 0.88, 13.903], [6.326, 3.599, 13.892], [8.095, 6.325, 13.895], [9.896, 8.993, 13.85], [8.996, 1.798, 13.85], [10.814, 4.483, 13.903], [7.639, 8.567, 13.938], [9.454, 11.246, 13.953], [6.75, 1.363, 13.969], [8.568, 4.058, 13.938], [10.334, 6.747, 13.966], [0.451, 9.449, 13.954], [2.246, 0.449, 13.955], [11.248, 2.242, 13.953], [1.366, 4.946, 13.971], [3.129, 7.639, 13.936], [4.949, 10.33, 13.967], [4.059, 3.129, 13.939], [5.848, 5.846, 14.007], [10.346, 6.747, 11.628], [0.45, 9.446, 11.628], [9.446, 11.246, 11.628], [11.246, 2.249, 11.628], [1.35, 4.948, 11.628], [3.149, 7.647, 11.628], [4.948, 10.346, 11.628], [2.249, 0.45, 11.628], [4.048, 3.149, 11.628], [5.848, 5.848, 11.628], [7.647, 8.547, 11.628], [6.747, 1.35, 11.628], [8.547, 4.048, 11.628], [5.398, 8.097, 11.721], [7.197, 10.796, 11.721], [4.498, 0.9, 11.721], [6.298, 3.599, 11.721], [8.097, 6.298, 11.721], [9.896, 8.996, 11.721], [11.695, 0.0, 11.721], [8.996, 1.799, 11.721], [10.796, 4.498, 11.721], [0.9, 7.197, 11.721], [2.699, 9.896, 11.721], [1.799, 2.699, 11.721], [3.599, 5.398, 11.721], [8.097, 6.298, 9.396], [9.896, 8.996, 9.396], [7.197, 10.796, 9.396], [8.996, 1.799, 9.396], [10.796, 4.498, 9.396], [0.9, 7.197, 9.396], [2.699, 9.896, 9.396], [11.695, 11.695, 9.396], [1.799, 2.699, 9.396], [3.599, 5.398, 9.396], [5.398, 8.097, 9.396], [4.498, 0.9, 9.396], [6.298, 3.599, 9.396], [3.149, 7.647, 9.322], [4.948, 10.346, 9.322], [2.249, 0.45, 9.322], [4.048, 3.149, 9.322], [5.848, 5.848, 9.322], [7.647, 8.547, 9.322], [9.446, 11.246, 9.322], [6.747, 1.35, 9.322], [8.547, 4.048, 9.322], [10.346, 6.747, 9.322], [0.45, 9.446, 9.322], [11.246, 2.249, 9.322], [1.35, 4.948, 9.322], [5.848, 5.848, 7.191], [7.647, 8.547, 7.191], [4.948, 10.346, 7.191], [6.747, 1.35, 7.191], [8.547, 4.048, 7.191], [10.346, 6.747, 7.191], [0.45, 9.446, 7.191], [9.446, 11.246, 7.191], [11.246, 2.249, 7.191], [1.35, 4.948, 7.191], [3.149, 7.647, 7.191], [2.249, 0.45, 7.191], [4.048, 3.149, 7.191], [0.9, 7.197, 7.0], [2.699, 9.896, 7.0], [0.0, 0.0, 7.0], [1.799, 2.699, 7.0], [3.599, 5.398, 7.0], [5.398, 8.097, 7.0], [7.197, 10.796, 7.0], [4.498, 0.9, 7.0], [6.298, 3.599, 7.0], [8.097, 6.298, 7.0], [9.896, 8.996, 7.0], [8.996, 1.799, 7.0], [10.796, 4.498, 7.0]]}, "structure_after_dft": {"cell_A": [[11.695, 0.0, 0.0], [0.0, 11.695, 0.0], [0.0, 0.0, 29.782]], "symbols": ["Bi", "Br", "Bi", "O", "O", "Br", "Bi", "Br", "Bi", "O", "O", "Br", "Bi", "Br", "Bi", "O", "O", "Br", "Bi", "Br", "Bi", "O", "O", "Br", "Bi", "Br", "Bi", "O", "O", "Br", "Bi", "Br", "Bi", "O", "O", "Br", "Bi", "Br", "Bi", "O", "O", "Br", "Bi", "Br", "Bi", "O", "O", "Br", "Bi", "Br", "Bi", "O", "O", "Br", "Zr", "Zr", "Zr", "Zr", "Zr", "Zr", "Zr", "Zr", "Zr", "Zr", "Zr", "Zr", "Zr", "N", "N", "N", "N", "N", "N", "N", "N", "N", "N", "N", "N", "N", "Zr", "Zr", "Zr", "Zr", "Zr", "Zr", "Zr", "Zr", "Zr", "Zr", "Zr", "Zr", "Zr", "N", "N", "N", "N", "N", "N", "N", "N", "N", "N", "N", "N", "N", "Zr", "Zr", "Zr", "Zr", "Zr", "Zr", "Zr", "Zr", "Zr", "Zr", "Zr", "Zr", "Zr", "N", "N", "N", "N", "N", "N", "N", "N", "N", "N", "N", "N", "N", "Zr", "Zr", "Zr", "Zr", "Zr", "Zr", "Zr", "Zr", "Zr", "Zr", "Zr", "Zr", "Zr", "N", "N", "N", "N", "N", "N", "N", "N", "N", "N", "N", "N", "N"], "positions_A": [[7.834, 7.778, 21.099], [9.795, 9.735, 22.644], [9.776, 9.718, 18.613], [7.848, 9.72, 19.813], [9.793, 7.774, 19.806], [7.908, 7.596, 16.883], [7.834, 11.68, 21.088], [9.788, 13.608, 22.647], [9.768, 13.637, 18.617], [7.825, 13.62, 19.809], [9.779, 11.674, 19.779], [7.78, 11.576, 16.829], [7.829, 15.581, 21.101], [9.8, 17.524, 22.658], [9.778, 17.521, 18.625], [7.838, 17.515, 19.84], [9.772, 15.564, 19.817], [7.65, 15.507, 16.894], [11.733, 7.783, 21.087], [13.668, 9.752, 22.643], [13.694, 9.728, 18.615], [11.737, 9.73, 19.777], [13.692, 7.799, 19.814], [11.839, 7.736, 16.832], [11.731, 11.681, 21.063], [13.672, 13.623, 22.648], [13.688, 13.646, 18.619], [11.724, 13.633, 19.783], [13.681, 11.688, 19.78], [11.724, 11.683, 16.849], [11.729, 15.58, 21.09], [13.673, 17.544, 22.659], [13.684, 17.536, 18.627], [11.732, 17.528, 19.823], [13.669, 15.59, 19.812], [11.623, 15.623, 16.829], [15.635, 7.786, 21.1], [17.581, 9.755, 22.66], [17.585, 9.732, 18.628], [15.637, 9.746, 19.809], [17.593, 7.789, 19.84], [15.818, 7.853, 16.883], [15.63, 11.685, 21.09], [17.578, 13.62, 22.652], [17.571, 13.637, 18.627], [15.613, 13.644, 19.817], [17.578, 11.682, 19.822], [15.666, 11.793, 16.832], [15.63, 15.589, 21.103], [17.585, 17.532, 22.672], [17.578, 17.529, 18.628], [15.625, 17.546, 19.841], [17.565, 15.577, 19.841], [15.561, 15.762, 16.895], [0.892, 7.204, 13.942], [2.703, 9.899, 13.899], [0.0, -0.0, 13.947], [1.795, 2.703, 13.9], [3.603, 5.378, 13.93], [5.378, 8.092, 13.934], [7.205, 10.804, 13.941], [4.491, 0.891, 13.941], [6.317, 3.602, 13.931], [8.094, 6.317, 13.934], [9.899, 8.992, 13.899], [8.992, 1.796, 13.9], [10.805, 4.49, 13.94], [7.641, 8.568, 13.92], [9.455, 11.244, 13.944], [6.744, 1.361, 13.962], [8.568, 4.054, 13.918], [10.334, 6.744, 13.961], [0.451, 9.454, 13.945], [2.242, 0.451, 13.946], [11.244, 2.24, 13.946], [1.363, 4.951, 13.96], [3.127, 7.641, 13.92], [4.951, 10.333, 13.959], [4.053, 3.127, 13.919], [5.848, 5.847, 13.998], [10.346, 6.747, 11.657], [0.45, 9.446, 11.657], [9.446, 11.246, 11.657], [11.246, 2.249, 11.657], [1.35, 4.948, 11.657], [3.149, 7.647, 11.657], [4.948, 10.346, 11.657], [2.249, 0.45, 11.657], [4.048, 3.149, 11.657], [5.848, 5.848, 11.657], [7.647, 8.547, 11.657], [6.747, 1.35, 11.657], [8.547, 4.048, 11.657], [5.398, 8.097, 11.764], [7.197, 10.796, 11.764], [4.498, 0.9, 11.764], [6.298, 3.599, 11.764], [8.097, 6.298, 11.764], [9.896, 8.996, 11.764], [11.695, 0.0, 11.764], [8.996, 1.799, 11.764], [10.796, 4.498, 11.764], [0.9, 7.197, 11.764], [2.699, 9.896, 11.764], [1.799, 2.699, 11.764], [3.599, 5.398, 11.764], [8.097, 6.298, 9.446], [9.896, 8.996, 9.446], [7.197, 10.796, 9.446], [8.996, 1.799, 9.446], [10.796, 4.498, 9.446], [0.9, 7.197, 9.446], [2.699, 9.896, 9.446], [11.695, 11.695, 9.446], [1.799, 2.699, 9.446], [3.599, 5.398, 9.446], [5.398, 8.097, 9.446], [4.498, 0.9, 9.446], [6.298, 3.599, 9.446], [3.149, 7.647, 9.36], [4.948, 10.346, 9.36], [2.249, 0.45, 9.36], [4.048, 3.149, 9.36], [5.848, 5.848, 9.36], [7.647, 8.547, 9.36], [9.446, 11.246, 9.36], [6.747, 1.35, 9.36], [8.547, 4.048, 9.36], [10.346, 6.747, 9.36], [0.45, 9.446, 9.36], [11.246, 2.249, 9.36], [1.35, 4.948, 9.36], [5.848, 5.848, 7.232], [7.647, 8.547, 7.232], [4.948, 10.346, 7.232], [6.747, 1.35, 7.232], [8.547, 4.048, 7.232], [10.346, 6.747, 7.232], [0.45, 9.446, 7.232], [9.446, 11.246, 7.232], [11.246, 2.249, 7.232], [1.35, 4.948, 7.232], [3.149, 7.647, 7.232], [2.249, 0.45, 7.232], [4.048, 3.149, 7.232], [0.9, 7.197, 7.083], [2.699, 9.896, 7.083], [0.0, 0.0, 7.083], [1.799, 2.699, 7.083], [3.599, 5.398, 7.083], [5.398, 8.097, 7.083], [7.197, 10.796, 7.083], [4.498, 0.9, 7.083], [6.298, 3.599, 7.083], [8.097, 6.298, 7.083], [9.896, 8.996, 7.083], [8.996, 1.799, 7.083], [10.796, 4.498, 7.083]]}}, {"contact_thickness": "5 planes", "contact_strains": [0.0023, 0.0023], "area_A2": 136.78, "weight": 0.5, "values": {"electron_barrier_eV": -0.939, "hole_barrier_eV": 3.932, "work_function_of_slab_underside_eV": 2.22, "vacuum_level_change_on_adding_sheet_eV": 1.797, "rigid_work_of_separation_J_per_m2": 0.855, "spacing_between_outer_planes_A": 2.951}, "largest_force_eV_per_A": 0.035, "structure_from_learned_potential": {"cell_A": [[11.695, 0.0, 0.0], [0.0, 11.695, 0.0], [0.0, 0.0, 32.093]], "symbols": ["Bi", "Br", "Bi", "O", "O", "Br", "Bi", "Br", "Bi", "O", "O", "Br", "Bi", "Br", "Bi", "O", "O", "Br", "Bi", "Br", "Bi", "O", "O", "Br", "Bi", "Br", "Bi", "O", "O", "Br", "Bi", "Br", "Bi", "O", "O", "Br", "Bi", "Br", "Bi", "O", "O", "Br", "Bi", "Br", "Bi", "O", "O", "Br", "Bi", "Br", "Bi", "O", "O", "Br", "Zr", "Zr", "Zr", "Zr", "Zr", "Zr", "Zr", "Zr", "Zr", "Zr", "Zr", "Zr", "Zr", "N", "N", "N", "N", "N", "N", "N", "N", "N", "N", "N", "N", "N", "Zr", "Zr", "Zr", "Zr", "Zr", "Zr", "Zr", "Zr", "Zr", "Zr", "Zr", "Zr", "Zr", "N", "N", "N", "N", "N", "N", "N", "N", "N", "N", "N", "N", "N", "Zr", "Zr", "Zr", "Zr", "Zr", "Zr", "Zr", "Zr", "Zr", "Zr", "Zr", "Zr", "Zr", "N", "N", "N", "N", "N", "N", "N", "N", "N", "N", "N", "N", "N", "Zr", "Zr", "Zr", "Zr", "Zr", "Zr", "Zr", "Zr", "Zr", "Zr", "Zr", "Zr", "Zr", "N", "N", "N", "N", "N", "N", "N", "N", "N", "N", "N", "N", "N", "Zr", "Zr", "Zr", "Zr", "Zr", "Zr", "Zr", "Zr", "Zr", "Zr", "Zr", "Zr", "Zr", "N", "N", "N", "N", "N", "N", "N", "N", "N", "N", "N", "N", "N"], "positions_A": [[7.857, 7.804, 23.503], [9.825, 9.753, 25.07], [9.795, 9.742, 20.994], [7.876, 9.746, 22.21], [9.812, 7.802, 22.204], [7.971, 7.558, 19.27], [7.851, 11.7, 23.495], [9.806, 13.622, 25.074], [9.78, 13.658, 21.002], [7.843, 13.639, 22.218], [9.796, 11.689, 22.173], [7.784, 11.529, 19.196], [7.842, 15.596, 23.511], [9.818, 17.548, 25.085], [9.796, 17.54, 21.023], [7.858, 17.536, 22.245], [9.787, 15.572, 22.219], [7.628, 15.486, 19.301], [11.752, 7.813, 23.489], [13.682, 9.764, 25.068], [13.71, 9.755, 20.991], [11.76, 9.756, 22.165], [13.708, 7.835, 22.204], [11.926, 7.742, 19.191], [11.745, 11.704, 23.461], [13.672, 13.641, 25.073], [13.696, 13.671, 20.998], [11.734, 13.654, 22.175], [13.695, 11.716, 22.169], [11.736, 11.698, 19.195], [11.742, 15.6, 23.496], [13.686, 17.572, 25.082], [13.696, 17.561, 21.022], [11.749, 17.55, 22.226], [13.682, 15.606, 22.212], [11.569, 15.644, 19.201], [15.649, 7.817, 23.501], [17.603, 9.764, 25.083], [17.603, 9.756, 21.018], [15.648, 9.772, 22.202], [17.612, 7.816, 22.236], [15.898, 7.921, 19.258], [15.637, 11.708, 23.49], [17.589, 13.642, 25.084], [17.583, 13.656, 21.027], [15.614, 13.665, 22.216], [17.593, 11.704, 22.227], [15.688, 11.888, 19.197], [15.635, 15.611, 23.509], [17.595, 17.563, 25.093], [17.595, 17.551, 21.03], [15.637, 17.568, 22.242], [17.578, 15.594, 22.249], [15.537, 15.84, 19.278], [0.884, 7.208, 16.211], [2.7, 9.894, 16.152], [0.002, -0.002, 16.226], [1.799, 2.698, 16.153], [3.604, 5.368, 16.196], [5.37, 8.092, 16.199], [7.211, 10.812, 16.208], [4.488, 0.88, 16.211], [6.325, 3.6, 16.192], [8.096, 6.324, 16.197], [9.896, 8.993, 16.152], [8.996, 1.798, 16.153], [10.816, 4.484, 16.208], [7.638, 8.568, 16.254], [9.454, 11.246, 16.268], [6.75, 1.365, 16.287], [8.569, 4.058, 16.256], [10.335, 6.748, 16.283], [0.451, 9.45, 16.269], [2.247, 0.449, 16.27], [11.248, 2.243, 16.27], [1.368, 4.947, 16.284], [3.129, 7.638, 16.254], [4.95, 10.331, 16.281], [4.058, 3.126, 16.253], [5.851, 5.847, 16.322], [10.346, 6.747, 13.956], [0.45, 9.446, 13.956], [9.446, 11.246, 13.956], [11.246, 2.249, 13.956], [1.35, 4.948, 13.956], [3.149, 7.647, 13.956], [4.948, 10.346, 13.956], [2.249, 0.45, 13.956], [4.048, 3.149, 13.956], [5.848, 5.848, 13.956], [7.647, 8.547, 13.956], [6.747, 1.35, 13.956], [8.547, 4.048, 13.956], [5.398, 8.097, 13.995], [7.197, 10.796, 13.995], [4.498, 0.9, 13.995], [6.298, 3.599, 13.995], [8.097, 6.298, 13.995], [9.896, 8.996, 13.995], [11.695, 0.0, 13.995], [8.996, 1.799, 13.995], [10.796, 4.498, 13.995], [0.9, 7.197, 13.995], [2.699, 9.896, 13.995], [1.799, 2.699, 13.995], [3.599, 5.398, 13.995], [8.097, 6.298, 11.666], [9.896, 8.996, 11.666], [7.197, 10.796, 11.666], [8.996, 1.799, 11.666], [10.796, 4.498, 11.666], [0.9, 7.197, 11.666], [2.699, 9.896, 11.666], [11.695, 11.695, 11.666], [1.799, 2.699, 11.666], [3.599, 5.398, 11.666], [5.398, 8.097, 11.666], [4.498, 0.9, 11.666], [6.298, 3.599, 11.666], [3.149, 7.647, 11.669], [4.948, 10.346, 11.669], [2.249, 0.45, 11.669], [4.048, 3.149, 11.669], [5.848, 5.848, 11.669], [7.647, 8.547, 11.669], [9.446, 11.246, 11.669], [6.747, 1.35, 11.669], [8.547, 4.048, 11.669], [10.346, 6.747, 11.669], [0.45, 9.446, 11.669], [11.246, 2.249, 11.669], [1.35, 4.948, 11.669], [5.848, 5.848, 9.39], [7.647, 8.547, 9.39], [4.948, 10.346, 9.39], [6.747, 1.35, 9.39], [8.547, 4.048, 9.39], [10.346, 6.747, 9.39], [0.45, 9.446, 9.39], [9.446, 11.246, 9.39], [11.246, 2.249, 9.39], [1.35, 4.948, 9.39], [3.149, 7.647, 9.39], [2.249, 0.45, 9.39], [4.048, 3.149, 9.39], [0.9, 7.197, 9.357], [2.699, 9.896, 9.357], [0.0, 0.0, 9.357], [1.799, 2.699, 9.357], [3.599, 5.398, 9.357], [5.398, 8.097, 9.357], [7.197, 10.796, 9.357], [4.498, 0.9, 9.357], [6.298, 3.599, 9.357], [8.097, 6.298, 9.357], [9.896, 8.996, 9.357], [8.996, 1.799, 9.357], [10.796, 4.498, 9.357], [3.599, 5.398, 7.2], [5.398, 8.097, 7.2], [2.699, 9.896, 7.2], [4.498, 0.9, 7.2], [6.298, 3.599, 7.2], [8.097, 6.298, 7.2], [9.896, 8.996, 7.2], [7.197, 10.796, 7.2], [8.996, 1.799, 7.2], [10.796, 4.498, 7.2], [0.9, 7.197, 7.2], [0.0, 0.0, 7.2], [1.799, 2.699, 7.2], [10.346, 6.747, 7.0], [0.45, 9.446, 7.0], [9.446, 11.246, 7.0], [11.246, 2.249, 7.0], [1.35, 4.948, 7.0], [3.149, 7.647, 7.0], [4.948, 10.346, 7.0], [2.249, 0.45, 7.0], [4.048, 3.149, 7.0], [5.848, 5.848, 7.0], [7.647, 8.547, 7.0], [6.747, 1.35, 7.0], [8.547, 4.048, 7.0]]}, "structure_after_dft": {"cell_A": [[11.695, 0.0, 0.0], [0.0, 11.695, 0.0], [0.0, 0.0, 32.093]], "symbols": ["Bi", "Br", "Bi", "O", "O", "Br", "Bi", "Br", "Bi", "O", "O", "Br", "Bi", "Br", "Bi", "O", "O", "Br", "Bi", "Br", "Bi", "O", "O", "Br", "Bi", "Br", "Bi", "O", "O", "Br", "Bi", "Br", "Bi", "O", "O", "Br", "Bi", "Br", "Bi", "O", "O", "Br", "Bi", "Br", "Bi", "O", "O", "Br", "Bi", "Br", "Bi", "O", "O", "Br", "Zr", "Zr", "Zr", "Zr", "Zr", "Zr", "Zr", "Zr", "Zr", "Zr", "Zr", "Zr", "Zr", "N", "N", "N", "N", "N", "N", "N", "N", "N", "N", "N", "N", "N", "Zr", "Zr", "Zr", "Zr", "Zr", "Zr", "Zr", "Zr", "Zr", "Zr", "Zr", "Zr", "Zr", "N", "N", "N", "N", "N", "N", "N", "N", "N", "N", "N", "N", "N", "Zr", "Zr", "Zr", "Zr", "Zr", "Zr", "Zr", "Zr", "Zr", "Zr", "Zr", "Zr", "Zr", "N", "N", "N", "N", "N", "N", "N", "N", "N", "N", "N", "N", "N", "Zr", "Zr", "Zr", "Zr", "Zr", "Zr", "Zr", "Zr", "Zr", "Zr", "Zr", "Zr", "Zr", "N", "N", "N", "N", "N", "N", "N", "N", "N", "N", "N", "N", "N", "Zr", "Zr", "Zr", "Zr", "Zr", "Zr", "Zr", "Zr", "Zr", "Zr", "Zr", "Zr", "Zr", "N", "N", "N", "N", "N", "N", "N", "N", "N", "N", "N", "N", "N"], "positions_A": [[7.884, 7.829, 23.422], [9.861, 9.795, 24.968], [9.823, 9.773, 20.933], [7.898, 9.773, 22.14], [9.844, 7.828, 22.134], [7.95, 7.671, 19.237], [7.883, 11.731, 23.412], [9.845, 13.667, 24.971], [9.818, 13.689, 20.934], [7.875, 13.668, 22.139], [9.829, 11.724, 22.108], [7.825, 11.631, 19.168], [7.876, 15.631, 23.422], [9.834, 17.576, 24.984], [9.825, 17.574, 20.944], [7.887, 17.569, 22.168], [9.819, 15.614, 22.141], [7.723, 15.574, 19.254], [11.782, 7.834, 23.406], [13.73, 9.797, 24.966], [13.741, 9.778, 20.93], [11.789, 9.781, 22.101], [13.741, 7.85, 22.131], [11.885, 7.77, 19.165], [11.781, 11.733, 23.385], [13.718, 13.678, 24.968], [13.735, 13.696, 20.932], [11.772, 13.682, 22.104], [13.732, 11.74, 22.099], [11.765, 11.724, 19.169], [11.778, 15.631, 23.409], [13.712, 17.582, 24.981], [13.731, 17.584, 20.943], [11.78, 17.58, 22.146], [13.715, 15.637, 22.131], [11.66, 15.663, 19.166], [15.683, 7.836, 23.419], [17.64, 9.792, 24.982], [17.635, 9.78, 20.944], [15.684, 9.797, 22.129], [17.642, 7.842, 22.164], [15.857, 7.902, 19.216], [15.678, 11.735, 23.407], [17.62, 13.676, 24.981], [17.625, 13.686, 20.946], [15.661, 13.694, 22.135], [17.628, 11.733, 22.148], [15.718, 11.855, 19.164], [15.677, 15.638, 23.42], [17.61, 17.58, 24.993], [17.628, 17.58, 20.947], [15.672, 17.596, 22.161], [17.613, 15.628, 22.165], [15.621, 15.805, 19.228], [0.887, 7.208, 16.234], [2.702, 9.898, 16.189], [0.002, 0.0, 16.242], [1.795, 2.702, 16.191], [3.605, 5.376, 16.222], [5.376, 8.092, 16.226], [7.208, 10.81, 16.23], [4.49, 0.886, 16.235], [6.317, 3.604, 16.217], [8.094, 6.318, 16.221], [9.898, 8.992, 16.191], [8.993, 1.796, 16.193], [10.811, 4.489, 16.232], [7.641, 8.566, 16.25], [9.455, 11.243, 16.272], [6.746, 1.362, 16.287], [8.566, 4.052, 16.249], [10.336, 6.746, 16.288], [0.451, 9.454, 16.271], [2.244, 0.451, 16.273], [11.244, 2.243, 16.274], [1.363, 4.95, 16.282], [3.129, 7.642, 16.253], [4.95, 10.334, 16.284], [4.052, 3.129, 16.25], [5.85, 5.847, 16.317], [10.346, 6.747, 13.989], [0.45, 9.446, 13.989], [9.446, 11.246, 13.989], [11.246, 2.249, 13.989], [1.35, 4.948, 13.989], [3.149, 7.647, 13.989], [4.948, 10.346, 13.989], [2.249, 0.45, 13.989], [4.048, 3.149, 13.989], [5.848, 5.848, 13.989], [7.647, 8.547, 13.989], [6.747, 1.35, 13.989], [8.547, 4.048, 13.989], [5.398, 8.097, 14.016], [7.197, 10.796, 14.016], [4.498, 0.9, 14.016], [6.298, 3.599, 14.016], [8.097, 6.298, 14.016], [9.896, 8.996, 14.016], [11.695, 0.0, 14.016], [8.996, 1.799, 14.016], [10.796, 4.498, 14.016], [0.9, 7.197, 14.016], [2.699, 9.896, 14.016], [1.799, 2.699, 14.016], [3.599, 5.398, 14.016], [8.097, 6.298, 11.706], [9.896, 8.996, 11.706], [7.197, 10.796, 11.706], [8.996, 1.799, 11.706], [10.796, 4.498, 11.706], [0.9, 7.197, 11.706], [2.699, 9.896, 11.706], [11.695, 11.695, 11.706], [1.799, 2.699, 11.706], [3.599, 5.398, 11.706], [5.398, 8.097, 11.706], [4.498, 0.9, 11.706], [6.298, 3.599, 11.706], [3.149, 7.647, 11.708], [4.948, 10.346, 11.708], [2.249, 0.45, 11.708], [4.048, 3.149, 11.708], [5.848, 5.848, 11.708], [7.647, 8.547, 11.708], [9.446, 11.246, 11.708], [6.747, 1.35, 11.708], [8.547, 4.048, 11.708], [10.346, 6.747, 11.708], [0.45, 9.446, 11.708], [11.246, 2.249, 11.708], [1.35, 4.948, 11.708], [5.848, 5.848, 9.432], [7.647, 8.547, 9.432], [4.948, 10.346, 9.432], [6.747, 1.35, 9.432], [8.547, 4.048, 9.432], [10.346, 6.747, 9.432], [0.45, 9.446, 9.432], [9.446, 11.246, 9.432], [11.246, 2.249, 9.432], [1.35, 4.948, 9.432], [3.149, 7.647, 9.432], [2.249, 0.45, 9.432], [4.048, 3.149, 9.432], [0.9, 7.197, 9.418], [2.699, 9.896, 9.418], [0.0, 0.0, 9.418], [1.799, 2.699, 9.418], [3.599, 5.398, 9.418], [5.398, 8.097, 9.418], [7.197, 10.796, 9.418], [4.498, 0.9, 9.418], [6.298, 3.599, 9.418], [8.097, 6.298, 9.418], [9.896, 8.996, 9.418], [8.996, 1.799, 9.418], [10.796, 4.498, 9.418], [3.599, 5.398, 7.248], [5.398, 8.097, 7.248], [2.699, 9.896, 7.248], [4.498, 0.9, 7.248], [6.298, 3.599, 7.248], [8.097, 6.298, 7.248], [9.896, 8.996, 7.248], [7.197, 10.796, 7.248], [8.996, 1.799, 7.248], [10.796, 4.498, 7.248], [0.9, 7.197, 7.248], [0.0, 0.0, 7.248], [1.799, 2.699, 7.248], [10.346, 6.747, 7.082], [0.45, 9.446, 7.082], [9.446, 11.246, 7.082], [11.246, 2.249, 7.082], [1.35, 4.948, 7.082], [3.149, 7.647, 7.082], [4.948, 10.346, 7.082], [2.249, 0.45, 7.082], [4.048, 3.149, 7.082], [5.848, 5.848, 7.082], [7.647, 8.547, 7.082], [6.747, 1.35, 7.082], [8.547, 4.048, 7.082]]}}], "notes_on_the_results": {"notes": ["in the slab's own method the sheet's conduction edge lies at −0.77 eV from the Fermi level, so with 0.1 eV of smearing electrons enter that band and hold the Fermi level there; the electron barrier uses HSE06's edge with its spin–orbit shift, which lies at −0.18 eV from that one", "a negative electron barrier means that there is none, and its size is overstated, by up to 0.18 eV, since in the slab's own method, which has no spin–orbit coupling, that band begins to fill so much later", "some of the sheet's atoms lie about a bond's length from the contact's, so mixed states may lie in its gap"]}, "run_times": ["starting structure from the learned potential PET-MAD, 2 runs (158 to 184 atoms): 103 to 110 s each on 16 vCPUs (AMD EPYC).", "r²SCAN+rVV10 relaxation in our DFT code, 2 runs (158 to 184 atoms): 678 to 1,105 s each on 60 vCPUs (Intel Xeon).", "r²SCAN+rVV10 single point in our DFT code, 2 runs (158 to 184 atoms): 353 to 526 s each on 60 vCPUs (AMD EPYC, Intel Xeon).", "r²SCAN+rVV10 single points on the whole and its two parts in our DFT code, 2 runs (158 to 184 atoms): 353 to 517 s each on 60 vCPUs (Intel Xeon).", "HSE06 run on the free sheet of BiOBr for its spin–orbit shifts, without the coupling, started from r²SCAN, in our DFT code (6 atoms): 557 s on 16 vCPUs (Intel Xeon).", "HSE06 run on the free sheet of BiOBr for its spin–orbit shifts, with the coupling, started from r²SCAN, in our DFT code (6 atoms): 3,389 s on 16 vCPUs (Intel Xeon)."]}